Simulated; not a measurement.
{"formula": "NaInNpS4", "space_group": "Imma", "property": "Mössbauer parameters", "of": {"nucleus": "237Np"}, "method": {"name": "r²SCAN+rVV10", "program": "dft", "known_error": "In our tests its isomer shifts missed 6 measured ones by 6 mm/s on average, of a range of 92."}, "notes": ["The parameters are for atoms at rest. They are calculated with harder PAW data than usual. Velocities are for the γ ray of 59.54 keV. The coupling is eQVzz, for the ground level's tabulated quadrupole moment Q of +3886 mb (Stone, IAEA, INDC(NDS)-0833, 2021).", "The isomer shift is against NpAl₂, from the density at the nucleus by a straight line that is fitted to the measured shifts of 6 sites. So few sites, of which only one is in a metal, make the known error itself unsure. The one of Np(VI) was missed by 16 mm/s when it was left out of the fit. We haven't compared this nucleus's calculated couplings with measured ones.", "Spin–orbit coupling is left out, which can move the gradients at and beside In and Np. In our tests it moved some heavy elements' by next to nothing, and Bi's in Bi₂Se₃ by over half.", "The gradients are those of the magnetic state, whose order, uneven filling of the orbitals or slight distortion can give a site a gradient or an asymmetry that the structure's symmetry forbids.", "The remaining notes are on the crystal's structure and ground state.", "A partly filled 5f shell has several states in r²SCAN, and a calculation can end in one that is up to 0.1 eV per atom above the lowest, with another gap and another ranking of the magnetic orders.", "The ground state's moments on neptunium are the spins alone, without the orbital moments that spin–orbit coupling brings. The real moments on neptunium, and their order, may be quite different, or they may vanish.", "r²SCAN puts the filled 5f levels of neptunium too high and the empty ones too low, so the real gap may be much wider than r²SCAN's.", "r²SCAN+rVV10 can choose the wrong magnetic order, or give one to a crystal that really has none."], "values": {"sites": {"Np": {"isomer_shift_mm_per_s": -3, "quadrupole_coupling_mm_per_s": null}}}, "structure": {"cell": {"a": 7.712, "b": 8.261, "c": 11.079}, "sites": [["Na", "4e", 0, 0.25, 0.6422], ["In", "4c", 0.25, 0.25, 0.25], ["Np", "4a", 0, 0, 0], ["S", "8h", 0, 0.0365, 0.2447], ["S", "8i", 0.2265, 0.25, 0.0047]], "relaxed_in": "r²SCAN+rVV10", "starting_structure": "a calculated one from the Alexandria database"}, "ground_state": {"method": "r²SCAN+rVV10", "program": "dft", "energy_above_hull_meV_per_atom": 87, "magnetic_order": "antiferromagnetic"}, "notes_on_the_results": {"notes": ["At Np the calculation gives a quadrupole coupling eQVzz of −51.73 mm/s, from Vzz = −26.4 at 44° to its shortest bond (to S) and η = 0.29, with Vzz in 10²¹ V/m².", "No quadrupole coupling is given as a value, since the f shell may be partly filled, and this calculation can't be relied on for which of its orbitals are filled.", "No hyperfine field is given, since at Np it usually comes mostly from the 5f electrons' orbital moment, which needs spin–orbit coupling."]}, "run_times": {"this_property": ["r²SCAN+rVV10 single point with electric field gradients (28 atoms, 64 k-points, spin-polarised, 800 eV cutoff): 14 min on 16 vCPUs (Intel Xeon)."]}}